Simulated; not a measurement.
{"formula": "MgCd2O3", "space_group": "Cc", "property": "refractive index and optical absorption", "method": {"name": "r²SCAN by independent particles, moved to HSE06's gap, without excitons, local fields, phonons or spin–orbit coupling", "program": "dft", "known_error": "In our tests on 54 crystals with direct gaps over 1.2 eV, it missed the refractive index measured below the gap by 3% on average, while Abbe numbers were about a quarter too high, and absorption near the edge was often only half the measured."}, "notes": ["The onsets share the error of HSE06's gap. In our tests on 31 oxides and halides of Zn, Cd, Ga, In, Ge, Sn or Sb, HSE06's gap was nearly always narrower than the measured one, by 0.55 eV on average.", "The remaining notes are on the crystal's structure and ground state.", "The gap of an oxide of Zn, Cd, In or tetravalent Sn in r²SCAN is often half the real one."], "caution": "The crystal's structure or ground state is in some doubt; see the notes after the results.", "structure": {"cell": {"a": 5.968, "b": 10.457, "c": 5.924, "beta": 108.53}, "sites": [["Mg", "4a", 0, 0.0795, 0], ["Cd", "4a", 0.0026, 0.2433, 0.4986], ["Cd", "4a", 0.4964, 0.0841, 0.4985], ["O", "4a", 0.1088, 0.0676, 0.3522], ["O", "4a", 0.1174, 0.2349, 0.8893], ["O", "4a", 0.1526, 0.4147, 0.3887]], "relaxed_in": "r²SCAN", "starting_structure": "a calculated one from the Alexandria database"}, "values": {"refractive_index_at_long_wavelengths": 1.99, "electronic_permittivity": 3.97, "refractive_index_at_589_nm": 2.31, "refractive_index_at_589_nm_by_polarisation": {"along b": 2.3, "at 35° from a": 2.31, "at 53° from c": 2.33}, "birefringence_at_long_wavelengths": 0.009, "birefringence_at_589_nm": 0.03, "abbe_number": null, "onset_of_direct_absorption_at_1_per_μm_eV": 2.05, "onset_above_band_gap_eV": 0.04, "onset_of_direct_absorption_at_10_per_μm_eV": 2.71, "direct_absorption_at_589_nm_per_μm": 2.0, "efficiency_of_an_ideal_solar_cell_0.5_μm_thick_by_direct_absorption_percent": 21.4}, "ground_state": {"method": "r²SCAN", "program": "dft", "energy_above_hull_meV_per_atom": 108, "magnetic_order": "none"}, "notes_on_the_results": {"notes": ["Every transition is moved up by 0.96 eV, which makes the least direct gap 2.01 eV, as in HSE06. That is also its band gap.", "The transition across r²SCAN's least direct gap, at Γ, is allowed: its Kane energy 2|p|²/m is 1.30 eV, as a mean over polarisations. Another strong transition lies only 0.11 eV higher, and isn't counted.", "Some polarisation reaches 1 per μm at 2.01 eV, and at 2.13 eV all of them do, a spread of 0.12 eV. The first polarisation lies at 31° from a and the last along b, 90° apart.", "Light of 589 nm lies above the direct gap, so the index there is the real part of a complex one, which we haven't tested and which can change fast with the wavelength. The mean index doesn't rise from 656 nm to 486, where it is 2.17 and 2.16, so it has no Abbe number.", "Sunlight (AM1.5G) offers 14.4 mA/cm² above the band gap of 2.01 eV, of which a film 500 nm thick on a mirror, with no reflection at its front, absorbs 13.6. With only the radiative loss of a perfect absorber with that gap, a film's efficiency would be 21.4%.", "The remaining notes are on the crystal's structure and ground state.", "Another structure of this formula, one from Alexandria in space group Cmc2_1, lies 23 meV per atom below the crystal."]}, "run_times": {"this_property": ["HSE06 single point with band energies (12 atoms, 100 k-points, bands at 3 k-points): 43 s on 16 vCPUs (AMD EPYC).", "r²SCAN single point with independent-particle optics, 2 runs (12 atoms, 96 k-points): 35 s (1 k-point for the optics, 17 empty bands) and 14 min (38 empty bands) on 4 vCPUs (Intel Xeon).", "Together these used 70 vCPU-minutes."]}}